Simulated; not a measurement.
{"formula": "MgInSb", "space_group": "Pnma", "property": "electronic permittivity and Born charges", "method": {"name": "HSE06 perturbation theory, with the ions held, on the structure from r²SCAN+rVV10", "program": "dft", "known_error": "In our tests of HSE06 on 19 crystals without moments, the electronic permittivity was typically 2% from the measured one, and at worst 35% too low."}, "notes": ["The structure's stability wasn't tested in HSE06.", "The values leave out spin–orbit coupling."], "caution": "Some of these results are doubtful; see the notes after them.", "structure": {"cell": {"a": 9.258, "b": 4.748, "c": 7.586}, "sites": [["Mg", "4c", 0.1295, 0.25, 0.0726], ["In", "4c", 0.0554, 0.25, 0.6145], ["Sb", "4c", 0.3204, 0.25, 0.3654]], "relaxed_in": "r²SCAN+rVV10", "starting_structure": "a calculated one from the Alexandria database"}, "values": {"electronic_permittivity": null, "refractive_index": null, "principal_refractive_indices": null, "birefringence": null, "reflectance_below_the_gap": null, "electronic_polarisability_Å3_per_formula_unit": null, "electronic_permittivity_tensor": null, "born_charges_e": null}, "ground_state": {"method": "r²SCAN+rVV10", "program": "dft", "energy_above_hull_meV_per_atom": 65, "magnetic_order": "none"}, "notes_on_the_results": {"notes": ["Those differ slightly, which adds to the error of any difference between the runs, and can by itself fail a check.", "The numbers that follow are only as calculated, and are too unsure to count as results. The response to a field didn't converge with the k-points of our usual mesh, and no finer one was run.", "Electronic permittivity ε∞, with the ions held: 21.38 along a, 30.85 along b and 21.73 along c, with a mean of 24.65. Well below the gap and above the vibrations, the mean gives a refractive index of 4.965, and the birefringence is 0.930.", "Born charges in e, as means over directions: Mg +2.44 (principal values +1.89, +2.59 and +2.85), In +2.48 (principal values +1.81, +2.26 and +3.37), Sb −4.92 (principal values −5.95, −5.31 and −3.50).", "Where the gap without exact exchange is narrow or closed, as it is here, HSE06's electronic permittivity can be far off.", "The remaining notes are on the crystal's structure and ground state.", "In r²SCAN+rVV10, a gap as narrow as this crystal's is often half the real one, or less."]}, "run_times": {"this_property": ["HSE06 single point (12 atoms, 45 k-points): 41 s on 16 vCPUs (Intel Xeon).", "HSE06 DFPT permittivity and Born charges with their ground state (12 atoms, 45 k-points): 27 min on 32 vCPUs (Intel Xeon).", "r²SCAN DFPT permittivity and Born charges with their ground state (12 atoms, 45 k-points): 2.5 min on 16 vCPUs (Intel Xeon).", "r²SCAN DFPT permittivity and Born charges with their ground state (12 atoms, 120 k-points, further k-points of its own for the field's response): 2.0 min on 16 vCPUs (AMD EPYC).", "Together these used 16 vCPU-hours."]}}